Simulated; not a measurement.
{"formula": "Na3LiH4", "space_group": "Cmmm", "property": "relaxed structure and formation energy", "method": {"name": "r²SCAN", "program": "dft", "known_error": "On compounds other than oxides and halides in our tests, it missed measured formation enthalpies by 0.06 eV per atom and volumes by 1.6% on average. Its competing phases and elements may have used any of our builds. Put on one zero, their energies agreed within 0.13 meV per atom in nine of ten, but about one magnetic run in fifty ended in another state."}, "notes": ["A learned potential took the relaxation's first steps, and DFT finished it. No distortion of lower symmetry was looked for, except any that an order of spins or orbitals brings, so the crystal may be unstable against one.", "The hull is built from a list of measured and predicted phases of these elements, in the same method. Most of those were relaxed by a learned potential and then loosely by DFT, which in a few left the potential's cell as it was.", "The formation energy leaves out zero-point energy, which matters with so much hydrogen.", "A label such as Na1 counts that element's sites, in the structure's order.", "The formation energy is relative to bcc Na, bcc Li and H₂ molecules.", "Our list of phases has no other structure of this formula, so none was compared.", "The gap in r²SCAN is typically 20 to 30% too narrow, by our tests."], "structure": {"cell": {"a": 6.557, "b": 9.249, "c": 3.278}, "sites": [["Na", "2a", 0, 0, 0], ["Na", "4f", 0.25, 0.25, 0.5], ["Li", "2b", 0.5, 0, 0], ["H", "4h", 0.2661, 0, 0.5], ["H", "4i", 0, 0.26, 0]], "relaxed_in": "r²SCAN", "before_relaxation": {"source": "a calculated one from the Alexandria database", "space_group": "Cmmm", "cell": {"a": 6.544, "b": 9.227, "c": 3.273}, "sites": [["Na", "2a", 0, 0, 0], ["Na", "4f", 0.25, 0.25, 0.5], ["Li", "2b", 0.5, 0, 0], ["H", "4h", 0.2687, 0, 0.5], ["H", "4i", 0, 0.2611, 0]]}}, "values": {"formation_energy_eV_per_atom": -0.299, "energy_above_hull_meV_per_atom": 34, "cohesive_energy_eV_per_atom": 2.07, "band_gap_eV": 4.29, "gap_is_direct": false, "least_direct_gap_eV": 4.51, "density_g_per_cm3": 1.34, "volume_Å3_per_atom": 12.42, "magnetic_order": "none", "dimensions_of_bonding": 3, "is_polar": false, "nearest_neighbours_Å": {"Li–H": 2.22, "Na–H": 2.31}, "neighbours": {"Na1": "6 H (4 at 2.39 and 2 at 2.41 Å) [NaH₆ octahedron, angles 86 to 94°]", "Na2": "6 H (2 at 2.31 and 4 at 2.32 Å) [NaH₆ octahedron, angles 86 to 94°]", "Li": "6 H (2 at 2.22 and 4 at 2.24 Å) [LiH₆ octahedron, angles 86 to 94°]", "H1": "2 Li at 2.24 Å and 4 Na (2 at 2.31 and 2 at 2.39 Å)", "H2": "1 Li at 2.22 Å and 5 Na (4 at 2.32 and 1 at 2.41 Å)"}, "shortest_distances_of_other_pairs_Å": {"Na–Na": 3.27, "Na–Li": 3.27, "Li–Li": 3.28}, "lowest_mixture_of_other_formulas": [{"formula": "NaH", "space_group": "Fm-3m", "share_of_atoms": 0.75, "formation_energy_eV_per_atom": -0.288, "structure_is_from": "the Materials Project"}, {"formula": "LiH", "space_group": "Fm-3m", "share_of_atoms": 0.25, "formation_energy_eV_per_atom": -0.468, "structure_is_from": "the Materials Project"}], "energy_above_that_mixture_meV_per_atom": 34}, "notes_on_the_results": {"notes": ["Through its 6 H, Na1 shares edges with 10 Na and 2 Li, and corners with 6 Li. Through its 6 H, Na2 shares edges with 8 Na and 4 Li, and corners with 6 Na (Na–H–Na 175°). Through its 6 H, Li shares edges with 10 Na and 2 Li, and corners with 6 Na.", "The relaxed crystal is itself among the listed phases, one from Alexandria.", "No moments survive from a start with parallel spins.", "The band gap is indirect, from the zone-boundary point k = (0, 0, 0.5) to Γ. The least direct gap lies at Γ. Here k is in the reciprocal axes of the conventional cell."]}, "run_times": {"relaxation_and_ground_state": ["The learned potential PET-MAD, first guess at the structure, which DFT may not use (8 atoms): 10 s on 4 vCPUs (AMD EPYC).", "r²SCAN single point, 2 runs (8 atoms): 7 s (96 k-points, spin-polarised) and 8 s (384 k-points) on 4 vCPUs (Intel Xeon).", "r²SCAN relaxation (8 atoms, 96 k-points, 5 steps): 8 s on 4 vCPUs (Intel Xeon).", "r²SCAN single point with band energies, 2 runs (8 atoms, 96 k-points): 6 s (bands at 42 k-points) and 7 s (bands at 116 k-points) on 4 vCPUs (Intel Xeon).", "Together these used 3.1 vCPU-minutes."]}}